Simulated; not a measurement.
{"material": "amorphous Ti₀.₈Ga₀.₂O₁.₉ on 4H-SiC", "family": "amorphous insulators on GaN and silicon carbide", "design": {"channel": "4H-SiC", "host": "Ti", "guest": "Ga", "share": 0.2, "nitrogen": 0}, "what": "one periodic stack of amorphous Ti₀.₈Ga₀.₂O₁.₉ and 4H-SiC(0001), with two interfaces", "formula": "Ga6Ti24C120H24O69Si120", "method": "Quenched from the melt with the learned potential PET-MAD, and partly relaxed in r²SCAN with the channel's inner planes held. The barriers use this stack's line-up, HSE06 edges for the channel, and dielectric-dependent PBE0 edges for the vibrating glass. The channel is two mirrored halves, whose backs are capped with hydrogen and face each other across a gap.", "check_against_measurements": {"summary": "Barriers for holes were compared with 18 photoemission values from three groups, mostly of simple oxides on GaN. A change of insulator within one group's values was 0.63 eV off, against 1.03 eV for predicting no change, but among the metal oxides alone it was hardly better than predicting no change. Barriers for electrons failed the same check (1.6 eV off, no better than no change), and oxynitrides, the interface's own dipole and the other properties are unchecked.", "properties": {"barrier for holes": {"bar": "missed, with an error in a change of 0.63 eV, where 0.5 was allowed and predicting no change gives 1.03", "least_change_taken_as_resolved": "0.65 eV"}}, "failed": {"barrier for electrons": "an error in a change of 1.63 eV, against a bar of 0.50 and 1.60 for predicting no change"}}, "known_limit": "Against 12 measured cases on GaN and SiC, ten of this method's conduction edges were within about 0.8 eV, as often high as low. MgO's was about 3 eV too low, and that of an oxide of Al and Ti 1.5 eV too high. So a change in the barrier for electrons between insulators was no better than predicting none.", "caveats": ["By our own rule, a cell is partly crystallised if its cations' strongest Bragg peak is over half a perfect crystal's. Glassy ones have 0.15 to 0.4 of it, and some lie between.", "The hybrid's gaps of these glasses can miss those of real films by about 2 eV either way. Silica's is 9.9 eV against a measured 8.9 (Afanas'ev and Stesmans, 2000), and MgO's barriers on GaN are 2.3 eV for holes and 0.1 for electrons, against a measured 1.2 and 2.8 (Supardan and colleagues, 2019)."], "quench_ps": 13.8, "partly_crystallised": false, "strongest_bragg_peak_of_the_cations": 0.227, "barriers_ev": {"electrons": -0.173, "holes": 1.868}, "r2scan_gap_at_one_k_point_ev": 1.817, "largest_force_left_ev_angstrom": 0.109, "structure_from_learned_potential": {"lattice_angstrom": [[9.228, 5.328, 0.0], [-9.228, 5.328, 0.0], [0.0, 0.0, 42.623]], "sites_fractional": [["Si", 0.0009, 0.5039, 0.6418], ["Si", 0.1633, 0.8402, 0.6442], ["Si", 0.9993, 0.0047, 0.6419], ["Si", 0.1649, 0.3365, 0.6432], ["Si", 0.3348, 0.6702, 0.6442], ["Si", 0.3304, 0.1705, 0.6429], ["Si", 0.5008, 0.4967, 0.6467], ["Si", 0.6665, 0.837, 0.6425], ["Si", 0.4985, 0.0027, 0.643], ["Si", 0.6693, 0.3382, 0.6426], ["Si", 0.8357, 0.6714, 0.6428], ["Si", 0.8333, 0.1676, 0.6416], ["C", 0.1679, 0.6724, 0.6293], ["C", 0.332, 0.0037, 0.6289], ["C", 0.1655, 0.1709, 0.6279], ["C", 0.3351, 0.5013, 0.6302], ["C", 0.4994, 0.8362, 0.6283], ["C", 0.5, 0.3338, 0.6287], ["C", 0.6647, 0.6664, 0.63], ["C", 0.8329, 0.0021, 0.6271], ["C", 0.6668, 0.1693, 0.6285], ["C", 0.8347, 0.5043, 0.6277], ["C", 0.9984, 0.8377, 0.6275], ["C", 0.0003, 0.3365, 0.6278], ["Si", 0.1671, 0.6681, 0.5845], ["Si", 0.3329, 0.0006, 0.5843], ["Si", 0.1665, 0.1675, 0.5837], ["Si", 0.334, 0.5001, 0.5849], ["Si", 0.4996, 0.8336, 0.5841], ["Si", 0.4998, 0.3335, 0.5843], ["Si", 0.6658, 0.666, 0.5847], ["Si", 0.8332, 0.0, 0.5834], ["Si", 0.6664, 0.167, 0.584], ["Si", 0.8335, 0.5009, 0.5837], ["Si", 0.9996, 0.8339, 0.5837], ["Si", 0.0003, 0.3338, 0.5836], ["C", 0.1667, 0.5, 0.5692], ["C", 0.3333, 0.8333, 0.5692], ["C", 0.1667, 1.0, 0.5692], ["C", 0.3333, 0.3333, 0.5692], ["C", 0.5, 0.6667, 0.5692], ["C", 0.5, 0.1667, 0.5692], ["C", 0.6667, 0.5, 0.5692], ["C", 0.8333, 0.8333, 0.5692], ["C", 0.6667, 1.0, 0.5692], ["C", 0.8333, 0.3333, 0.5692], ["C", 0.0, 0.6667, 0.5692], ["C", 0.0, 0.1667, 0.5692], ["Si", 0.1667, 0.5, 0.5248], ["Si", 0.3333, 0.8333, 0.5248], ["Si", 0.1667, 1.0, 0.5248], ["Si", 0.3333, 0.3333, 0.5248], ["Si", 0.5, 0.6667, 0.5248], ["Si", 0.5, 0.1667, 0.5248], ["Si", 0.6667, 0.5, 0.5248], ["Si", 0.8333, 0.8333, 0.5248], ["Si", 0.6667, 1.0, 0.5248], ["Si", 0.8333, 0.3333, 0.5248], ["Si", 0.0, 0.6667, 0.5248], ["Si", 0.0, 0.1667, 0.5248], ["C", 0.1667, 0.6667, 0.51], ["C", 0.3333, 0.0, 0.51], ["C", 0.1667, 0.1667, 0.51], ["C", 0.3333, 0.5, 0.51], ["C", 0.5, 0.8333, 0.51], ["C", 0.5, 0.3333, 0.51], ["C", 0.6667, 0.6667, 0.51], ["C", 0.8333, 0.0, 0.51], ["C", 0.6667, 0.1667, 0.51], ["C", 0.8333, 0.5, 0.51], ["C", 0.0, 0.8333, 0.51], ["C", 0.0, 0.3333, 0.51], ["Si", 0.1667, 0.6667, 0.4657], ["Si", 0.3333, 0.0, 0.4657], ["Si", 0.1667, 0.1667, 0.4657], ["Si", 0.3333, 0.5, 0.4657], ["Si", 0.5, 0.8333, 0.4657], ["Si", 0.5, 0.3333, 0.4657], ["Si", 0.6667, 0.6667, 0.4657], ["Si", 0.8333, 0.0, 0.4657], ["Si", 0.6667, 0.1667, 0.4657], ["Si", 0.8333, 0.5, 0.4657], ["Si", 0.0, 0.8333, 0.4657], ["Si", 0.0, 0.3333, 0.4657], ["C", 1.0, 0.5, 0.4511], ["C", 0.1667, 0.8333, 0.4511], ["C", 0.0, 0.0, 0.4511], ["C", 0.1667, 0.3333, 0.4511], ["C", 0.3333, 0.6667, 0.4511], ["C", 0.3333, 0.1667, 0.4511], ["C", 0.5, 0.5, 0.4511], ["C", 0.6667, 0.8333, 0.4511], ["C", 0.5, 1.0, 0.4511], ["C", 0.6667, 0.3333, 0.4511], ["C", 0.8333, 0.6667, 0.4511], ["C", 0.8333, 0.1667, 0.4511], ["Si", 1.0, 0.5, 0.4067], ["Si", 0.1667, 0.8333, 0.4067], ["Si", 0.0, 0.0, 0.4067], ["Si", 0.1667, 0.3333, 0.4067], ["Si", 0.3333, 0.6667, 0.4067], ["Si", 0.3333, 0.1667, 0.4067], ["Si", 0.5, 0.5, 0.4067], ["Si", 0.6667, 0.8333, 0.4067], ["Si", 0.5, 1.0, 0.4067], ["Si", 0.6667, 0.3333, 0.4067], ["Si", 0.8333, 0.6667, 0.4067], ["Si", 0.8333, 0.1667, 0.4067], ["C", 0.1667, 0.6667, 0.3919], ["C", 0.3333, 0.0, 0.3919], ["C", 0.1667, 0.1667, 0.3919], ["C", 0.3333, 0.5, 0.3919], ["C", 0.5, 0.8333, 0.3919], ["C", 0.5, 0.3333, 0.3919], ["C", 0.6667, 0.6667, 0.3919], ["C", 0.8333, 0.0, 0.3919], ["C", 0.6667, 0.1667, 0.3919], ["C", 0.8333, 0.5, 0.3919], ["C", 0.0, 0.8333, 0.3919], ["C", 0.0, 0.3333, 0.3919], ["H", 0.1667, 0.6667, 0.3668], ["H", 0.3333, 0.0, 0.3668], ["H", 0.1667, 0.1667, 0.3668], ["H", 0.3333, 0.5, 0.3668], ["H", 0.5, 0.8333, 0.3668], ["H", 0.5, 0.3333, 0.3668], ["H", 0.6667, 0.6667, 0.3668], ["H", 0.8333, 0.0, 0.3668], ["H", 0.6667, 0.1667, 0.3668], ["H", 0.8333, 0.5, 0.3668], ["H", 0.0, 0.8333, 0.3668], ["H", 0.0, 0.3333, 0.3668], ["Si", 1.0, 0.5001, 0.0008], ["Si", 0.1655, 0.8359, 0.0001], ["Si", 0.9987, 0.0001, 0.9996], ["Si", 0.1669, 0.332, 0.0009], ["Si", 0.3322, 0.6659, 0.9996], ["Si", 0.3353, 0.1691, 0.0008], ["Si", 0.5041, 0.5024, 0.9995], ["Si", 0.6695, 0.834, 0.9987], ["Si", 0.5024, 0.0031, 0.9993], ["Si", 0.6662, 0.3318, 0.9995], ["Si", 0.8359, 0.6709, 0.9982], ["Si", 0.8321, 0.1674, 0.0009], ["C", 0.1671, 0.6687, 0.0147], ["C", 0.3348, 0.0008, 0.0143], ["C", 0.166, 0.1656, 0.0147], ["C", 0.3355, 0.5005, 0.0145], ["C", 0.5009, 0.8337, 0.013], ["C", 0.5025, 0.336, 0.015], ["C", 0.6688, 0.6686, 0.0142], ["C", 0.8328, 0.0006, 0.0148], ["C", 0.6668, 0.1678, 0.0155], ["C", 0.8329, 0.5017, 0.0134], ["C", 0.9993, 0.8346, 0.015], ["C", 1.0, 0.3332, 0.0154], ["Si", 0.1668, 0.6671, 0.0589], ["Si", 0.3337, 0.0001, 0.0588], ["Si", 0.1663, 0.1663, 0.059], ["Si", 0.334, 0.5002, 0.0589], ["Si", 0.5003, 0.8334, 0.0583], ["Si", 0.5007, 0.3341, 0.059], ["Si", 0.6672, 0.6671, 0.0586], ["Si", 0.8331, 0.9998, 0.0589], ["Si", 0.6665, 0.1669, 0.0592], ["Si", 0.833, 0.5005, 0.0584], ["Si", 0.9995, 0.8333, 0.0589], ["Si", 0.9999, 0.3332, 0.0593], ["C", 0.1667, 0.5, 0.0737], ["C", 0.3333, 0.8333, 0.0737], ["C", 0.1667, 1.0, 0.0737], ["C", 0.3333, 0.3333, 0.0737], ["C", 0.5, 0.6667, 0.0737], ["C", 0.5, 0.1667, 0.0737], ["C", 0.6667, 0.5, 0.0737], ["C", 0.8333, 0.8333, 0.0737], ["C", 0.6667, 1.0, 0.0737], ["C", 0.8333, 0.3333, 0.0737], ["C", 0.0, 0.6667, 0.0737], ["C", 0.0, 0.1667, 0.0737], ["Si", 0.1667, 0.5, 0.1181], ["Si", 0.3333, 0.8333, 0.1181], ["Si", 0.1667, 1.0, 0.1181], ["Si", 0.3333, 0.3333, 0.1181], ["Si", 0.5, 0.6667, 0.1181], ["Si", 0.5, 0.1667, 0.1181], ["Si", 0.6667, 0.5, 0.1181], ["Si", 0.8333, 0.8333, 0.1181], ["Si", 0.6667, 1.0, 0.1181], ["Si", 0.8333, 0.3333, 0.1181], ["Si", 0.0, 0.6667, 0.1181], ["Si", 0.0, 0.1667, 0.1181], ["C", 0.1667, 0.6667, 0.1329], ["C", 0.3333, 0.0, 0.1329], ["C", 0.1667, 0.1667, 0.1329], ["C", 0.3333, 0.5, 0.1329], ["C", 0.5, 0.8333, 0.1329], ["C", 0.5, 0.3333, 0.1329], ["C", 0.6667, 0.6667, 0.1329], ["C", 0.8333, 0.0, 0.1329], ["C", 0.6667, 0.1667, 0.1329], ["C", 0.8333, 0.5, 0.1329], ["C", 0.0, 0.8333, 0.1329], ["C", 0.0, 0.3333, 0.1329], ["Si", 0.1667, 0.6667, 0.1772], ["Si", 0.3333, 0.0, 0.1772], ["Si", 0.1667, 0.1667, 0.1772], ["Si", 0.3333, 0.5, 0.1772], ["Si", 0.5, 0.8333, 0.1772], ["Si", 0.5, 0.3333, 0.1772], ["Si", 0.6667, 0.6667, 0.1772], ["Si", 0.8333, 0.0, 0.1772], ["Si", 0.6667, 0.1667, 0.1772], ["Si", 0.8333, 0.5, 0.1772], ["Si", 0.0, 0.8333, 0.1772], ["Si", 0.0, 0.3333, 0.1772], ["C", 1.0, 0.5, 0.1919], ["C", 0.1667, 0.8333, 0.1919], ["C", 0.0, 0.0, 0.1919], ["C", 0.1667, 0.3333, 0.1919], ["C", 0.3333, 0.6667, 0.1919], ["C", 0.3333, 0.1667, 0.1919], ["C", 0.5, 0.5, 0.1919], ["C", 0.6667, 0.8333, 0.1919], ["C", 0.5, 1.0, 0.1919], ["C", 0.6667, 0.3333, 0.1919], ["C", 0.8333, 0.6667, 0.1919], ["C", 0.8333, 0.1667, 0.1919], ["Si", 1.0, 0.5, 0.2363], ["Si", 0.1667, 0.8333, 0.2363], ["Si", 0.0, 0.0, 0.2363], ["Si", 0.1667, 0.3333, 0.2363], ["Si", 0.3333, 0.6667, 0.2363], ["Si", 0.3333, 0.1667, 0.2363], ["Si", 0.5, 0.5, 0.2363], ["Si", 0.6667, 0.8333, 0.2363], ["Si", 0.5, 1.0, 0.2363], ["Si", 0.6667, 0.3333, 0.2363], ["Si", 0.8333, 0.6667, 0.2363], ["Si", 0.8333, 0.1667, 0.2363], ["C", 0.1667, 0.6667, 0.2511], ["C", 0.3333, 0.0, 0.2511], ["C", 0.1667, 0.1667, 0.2511], ["C", 0.3333, 0.5, 0.2511], ["C", 0.5, 0.8333, 0.2511], ["C", 0.5, 0.3333, 0.2511], ["C", 0.6667, 0.6667, 0.2511], ["C", 0.8333, 0.0, 0.2511], ["C", 0.6667, 0.1667, 0.2511], ["C", 0.8333, 0.5, 0.2511], ["C", 0.0, 0.8333, 0.2511], ["C", 0.0, 0.3333, 0.2511], ["H", 0.1667, 0.6667, 0.2762], ["H", 0.3333, 0.0, 0.2762], ["H", 0.1667, 0.1667, 0.2762], ["H", 0.3333, 0.5, 0.2762], ["H", 0.5, 0.8333, 0.2762], ["H", 0.5, 0.3333, 0.2762], ["H", 0.6667, 0.6667, 0.2762], ["H", 0.8333, 0.0, 0.2762], ["H", 0.6667, 0.1667, 0.2762], ["H", 0.8333, 0.5, 0.2762], ["H", 0.0, 0.8333, 0.2762], ["H", 0.0, 0.3333, 0.2762], ["O", 0.5034, 0.4767, 0.6848], ["Ti", 0.0027, 0.8551, 0.71], ["O", 0.7939, 0.32, 0.8966], ["O", 0.1516, 0.8422, 0.9621], ["O", 0.8512, 0.8439, 0.9105], ["O", 0.4814, 0.2648, 0.8549], ["O", 0.5513, 0.5291, 0.7958], ["Ti", 0.0265, 0.8357, 0.9316], ["O", 0.5431, 0.6774, 0.9053], ["Ti", 0.6599, 0.9705, 0.825], ["O", 0.0011, 0.7079, 0.7325], ["O", 0.9928, 0.4918, 0.6805], ["O", 0.8425, 0.165, 0.6801], ["O", 0.8194, 0.1581, 0.9624], ["Ga", 0.8361, 0.0124, 0.9388], ["Ti", 0.1855, 0.1931, 0.7096], ["O", 0.8544, 0.6762, 0.6815], ["Ti", 0.8396, 0.1859, 0.8768], ["O", 0.8547, 0.876, 0.7289], ["O", 0.6453, 0.3145, 0.792], ["Ti", 0.2029, 0.3178, 0.8339], ["O", 0.3414, 0.2884, 0.9062], ["O", 0.6463, 0.4909, 0.9101], ["Ga", 0.8552, 0.5238, 0.7054], ["Ti", 0.563, 0.3855, 0.8179], ["O", 0.439, 0.6111, 0.7467], ["Ti", 0.6601, 0.3708, 0.8803], ["Ti", 0.6441, 0.1569, 0.9338], ["O", 0.1375, 0.9899, 0.9045], ["O", 0.2173, 0.7037, 0.8004], ["O", 0.578, 0.7846, 0.842], ["Ga", 0.315, 0.8959, 0.8178], ["O", 0.708, 0.1426, 0.8474], ["O", 0.684, 0.8335, 0.9598], ["O", 0.7093, 0.0525, 0.9098], ["O", 0.1553, 0.5688, 0.7411], ["O", 0.1435, 0.0301, 0.7333], ["Ti", 0.4449, 0.6619, 0.868], ["O", 0.2887, 0.9686, 0.8547], ["O", 0.3489, 0.2743, 0.8022], ["O", 0.5177, 0.0179, 0.9609], ["O", 0.1643, 0.3386, 0.9624], ["O", 0.9757, 0.1477, 0.9064], ["Ti", 0.8019, 0.4104, 0.7666], ["O", 0.3492, 0.4716, 0.8537], ["O", 0.3054, 0.3031, 0.7423], ["O", 0.226, 0.4485, 0.7976], ["O", 0.344, 0.1858, 0.9632], ["O", 0.3402, 0.6722, 0.6817], ["O", 0.7176, 0.4819, 0.8461], ["Ti", 0.1484, 0.7138, 0.7593], ["Ti", 0.4652, 0.3224, 0.9349], ["O", 0.9861, 0.994, 0.9612], ["O", 0.0782, 0.1371, 0.7918], ["Ga", 0.5463, 0.3579, 0.7102], ["O", 0.3424, 0.844, 0.7381], ["O", 0.1645, 0.145, 0.8568], ["Ti", 0.7973, 0.9882, 0.7095], ["O", 0.3148, 0.1867, 0.6815], ["Ti", 0.3864, 0.4693, 0.7738], ["Ti", 0.3109, 0.1192, 0.8778], ["O", 0.5124, 0.1888, 0.9094], ["O", 0.0018, 0.0155, 0.6809], ["O", 0.0093, 0.4946, 0.9625], ["O", 0.4936, 0.0074, 0.6812], ["O", 0.1348, 0.4925, 0.902], ["O", 0.9621, 0.5658, 0.7841], ["O", 0.6682, 0.0223, 0.7317], ["Ti", 0.0681, 0.4938, 0.8099], ["O", 0.8408, 0.6861, 0.9595], ["O", 0.3135, 0.6472, 0.9612], ["O", 0.8652, 0.3685, 0.7296], ["O", 0.5012, 0.9561, 0.8085], ["O", 0.0268, 0.5565, 0.8455], ["O", 0.2313, 0.9599, 0.7869], ["Ti", 0.1581, 0.4884, 0.9436], ["O", 0.0357, 0.7056, 0.9055], ["O", 0.6838, 0.3581, 0.6809], ["O", 0.7072, 0.4778, 0.737], ["Ga", 0.3412, 0.6729, 0.723], ["O", 0.1466, 0.3274, 0.6829], ["O", 0.9864, 0.1812, 0.7313], ["Ti", 0.9322, 0.1596, 0.7752], ["Ti", 0.4984, 0.0225, 0.7233], ["O", 0.3195, 0.7325, 0.87], ["O", 0.6787, 0.8576, 0.6804], ["Ti", 0.127, 0.6362, 0.8809], ["O", 0.6566, 0.3141, 0.9611], ["O", 0.7766, 0.0092, 0.7902], ["O", 0.0413, 0.322, 0.8428], ["O", 0.5213, 0.5071, 0.9605], ["O", 0.9201, 0.3182, 0.7872], ["O", 0.4877, 0.182, 0.7316], ["Ga", 0.9795, 0.3269, 0.7041], ["Ti", 0.6764, 0.6707, 0.9287], ["O", 0.1462, 0.8579, 0.6814], ["Ti", 0.2297, 0.1204, 0.7752], ["Ti", 0.9876, 0.0202, 0.8817], ["O", 0.8532, 0.0175, 0.8557]]}, "structure_after_r2scan": {"lattice_angstrom": [[9.228, 5.328, 0.0], [-9.228, 5.328, 0.0], [0.0, 0.0, 42.623]], "sites_fractional": [["Si", 0.9999, 0.5012, 0.6416], ["Si", 0.1633, 0.8376, 0.6441], ["Si", 1.0, 0.0033, 0.642], ["Si", 0.1654, 0.3354, 0.6428], ["Si", 0.3346, 0.668, 0.6438], ["Si", 0.3308, 0.1689, 0.6423], ["Si", 0.5005, 0.4953, 0.6465], ["Si", 0.6665, 0.8357, 0.6425], ["Si", 0.4979, 0.0006, 0.6431], ["Si", 0.6659, 0.3338, 0.6421], ["Si", 0.8351, 0.6687, 0.6431], ["Si", 0.8334, 0.166, 0.6419], ["C", 0.1672, 0.67, 0.6293], ["C", 0.3317, 0.0017, 0.6288], ["C", 0.1657, 0.1695, 0.6278], ["C", 0.335, 0.5, 0.6298], ["C", 0.4993, 0.8346, 0.6284], ["C", 0.4993, 0.3325, 0.6282], ["C", 0.6651, 0.6655, 0.6302], ["C", 0.8333, 0.0007, 0.6273], ["C", 0.6664, 0.1669, 0.6286], ["C", 0.833, 0.5013, 0.6279], ["C", 0.998, 0.8354, 0.6278], ["C", 0.9999, 0.3346, 0.6277], ["Si", 0.1669, 0.6677, 0.5845], ["Si", 0.3329, 0.0001, 0.5842], ["Si", 0.1665, 0.1672, 0.5836], ["Si", 0.3341, 0.4997, 0.5847], ["Si", 0.4997, 0.8335, 0.5841], ["Si", 0.4997, 0.3332, 0.584], ["Si", 0.6659, 0.6659, 0.5848], ["Si", 0.8333, 0.9999, 0.5835], ["Si", 0.6664, 0.1664, 0.584], ["Si", 0.8332, 0.5004, 0.5837], ["Si", 0.9993, 0.8335, 0.5838], ["Si", 0.0002, 0.3335, 0.5836], ["C", 0.1667, 0.5, 0.5692], ["C", 0.3333, 0.8333, 0.5692], ["C", 0.1667, 1.0, 0.5692], ["C", 0.3333, 0.3333, 0.5692], ["C", 0.5, 0.6667, 0.5692], ["C", 0.5, 0.1667, 0.5692], ["C", 0.6667, 0.5, 0.5692], ["C", 0.8333, 0.8333, 0.5692], ["C", 0.6667, 1.0, 0.5692], ["C", 0.8333, 0.3333, 0.5692], ["C", 0.0, 0.6667, 0.5692], ["C", 0.0, 0.1667, 0.5692], ["Si", 0.1667, 0.5, 0.5248], ["Si", 0.3333, 0.8333, 0.5248], ["Si", 0.1667, 1.0, 0.5248], ["Si", 0.3333, 0.3333, 0.5248], ["Si", 0.5, 0.6667, 0.5248], ["Si", 0.5, 0.1667, 0.5248], ["Si", 0.6667, 0.5, 0.5248], ["Si", 0.8333, 0.8333, 0.5248], ["Si", 0.6667, 1.0, 0.5248], ["Si", 0.8333, 0.3333, 0.5248], ["Si", 0.0, 0.6667, 0.5248], ["Si", 0.0, 0.1667, 0.5248], ["C", 0.1667, 0.6667, 0.51], ["C", 0.3333, 0.0, 0.51], ["C", 0.1667, 0.1667, 0.51], ["C", 0.3333, 0.5, 0.51], ["C", 0.5, 0.8333, 0.51], ["C", 0.5, 0.3333, 0.51], ["C", 0.6667, 0.6667, 0.51], ["C", 0.8333, 0.0, 0.51], ["C", 0.6667, 0.1667, 0.51], ["C", 0.8333, 0.5, 0.51], ["C", 0.0, 0.8333, 0.51], ["C", 0.0, 0.3333, 0.51], ["Si", 0.1667, 0.6667, 0.4657], ["Si", 0.3333, 0.0, 0.4657], ["Si", 0.1667, 0.1667, 0.4657], ["Si", 0.3333, 0.5, 0.4657], ["Si", 0.5, 0.8333, 0.4657], ["Si", 0.5, 0.3333, 0.4657], ["Si", 0.6667, 0.6667, 0.4657], ["Si", 0.8333, 0.0, 0.4657], ["Si", 0.6667, 0.1667, 0.4657], ["Si", 0.8333, 0.5, 0.4657], ["Si", 0.0, 0.8333, 0.4657], ["Si", 0.0, 0.3333, 0.4657], ["C", 1.0, 0.5, 0.4511], ["C", 0.1667, 0.8333, 0.4511], ["C", 0.0, 0.0, 0.4511], ["C", 0.1667, 0.3333, 0.4511], ["C", 0.3333, 0.6667, 0.4511], ["C", 0.3333, 0.1667, 0.4511], ["C", 0.5, 0.5, 0.4511], ["C", 0.6667, 0.8333, 0.4511], ["C", 0.5, 1.0, 0.4511], ["C", 0.6667, 0.3333, 0.4511], ["C", 0.8333, 0.6667, 0.4511], ["C", 0.8333, 0.1667, 0.4511], ["Si", 1.0, 0.5, 0.4067], ["Si", 0.1667, 0.8333, 0.4067], ["Si", 0.0, 0.0, 0.4067], ["Si", 0.1667, 0.3333, 0.4067], ["Si", 0.3333, 0.6667, 0.4067], ["Si", 0.3333, 0.1667, 0.4067], ["Si", 0.5, 0.5, 0.4067], ["Si", 0.6667, 0.8333, 0.4067], ["Si", 0.5, 1.0, 0.4067], ["Si", 0.6667, 0.3333, 0.4067], ["Si", 0.8333, 0.6667, 0.4067], ["Si", 0.8333, 0.1667, 0.4067], ["C", 0.1667, 0.6667, 0.3919], ["C", 0.3333, 0.0, 0.3919], ["C", 0.1667, 0.1667, 0.3919], ["C", 0.3333, 0.5, 0.3919], ["C", 0.5, 0.8333, 0.3919], ["C", 0.5, 0.3333, 0.3919], ["C", 0.6667, 0.6667, 0.3919], ["C", 0.8333, 0.0, 0.3919], ["C", 0.6667, 0.1667, 0.3919], ["C", 0.8333, 0.5, 0.3919], ["C", 0.0, 0.8333, 0.3919], ["C", 0.0, 0.3333, 0.3919], ["H", 0.1667, 0.6667, 0.3668], ["H", 0.3333, 0.0, 0.3668], ["H", 0.1667, 0.1667, 0.3668], ["H", 0.3333, 0.5, 0.3668], ["H", 0.5, 0.8333, 0.3668], ["H", 0.5, 0.3333, 0.3668], ["H", 0.6667, 0.6667, 0.3668], ["H", 0.8333, 0.0, 0.3668], ["H", 0.6667, 0.1667, 0.3668], ["H", 0.8333, 0.5, 0.3668], ["H", 0.0, 0.8333, 0.3668], ["H", 0.0, 0.3333, 0.3668], ["Si", 0.0, 0.4975, 0.0006], ["Si", 0.1647, 0.833, 0.0002], ["Si", 0.9992, 0.9976, 0.9997], ["Si", 0.1664, 0.3302, 0.0009], ["Si", 0.3314, 0.6633, 0.9997], ["Si", 0.3343, 0.1668, 0.0009], ["Si", 0.5037, 0.4996, 0.9996], ["Si", 0.6685, 0.83, 0.999], ["Si", 0.5001, 0.9989, 0.0002], ["Si", 0.6656, 0.3283, 0.9998], ["Si", 0.8362, 0.6677, 0.9983], ["Si", 0.8311, 0.164, 0.0008], ["C", 0.1666, 0.6664, 0.0146], ["C", 0.3334, 0.9985, 0.0144], ["C", 0.1658, 0.164, 0.0147], ["C", 0.3354, 0.4984, 0.0144], ["C", 0.5004, 0.8307, 0.0131], ["C", 0.502, 0.3334, 0.0149], ["C", 0.6687, 0.6656, 0.0141], ["C", 0.8325, 0.9979, 0.0146], ["C", 0.666, 0.1645, 0.0155], ["C", 0.8327, 0.4986, 0.0132], ["C", 0.9992, 0.8321, 0.015], ["C", 0.999, 0.3305, 0.0151], ["Si", 0.1666, 0.6667, 0.0589], ["Si", 0.3333, 0.9996, 0.0589], ["Si", 0.1662, 0.166, 0.059], ["Si", 0.334, 0.4997, 0.0588], ["Si", 0.5001, 0.8327, 0.0585], ["Si", 0.5006, 0.3337, 0.0591], ["Si", 0.6672, 0.6666, 0.0587], ["Si", 0.833, 0.9994, 0.0589], ["Si", 0.6664, 0.1664, 0.0593], ["Si", 0.833, 0.4999, 0.0585], ["Si", 0.9994, 0.8329, 0.059], ["Si", 0.9995, 0.3326, 0.0592], ["C", 0.1667, 0.5, 0.0737], ["C", 0.3333, 0.8333, 0.0737], ["C", 0.1667, 1.0, 0.0737], ["C", 0.3333, 0.3333, 0.0737], ["C", 0.5, 0.6667, 0.0737], ["C", 0.5, 0.1667, 0.0737], ["C", 0.6667, 0.5, 0.0737], ["C", 0.8333, 0.8333, 0.0737], ["C", 0.6667, 1.0, 0.0737], ["C", 0.8333, 0.3333, 0.0737], ["C", 0.0, 0.6667, 0.0737], ["C", 0.0, 0.1667, 0.0737], ["Si", 0.1667, 0.5, 0.1181], ["Si", 0.3333, 0.8333, 0.1181], ["Si", 0.1667, 1.0, 0.1181], ["Si", 0.3333, 0.3333, 0.1181], ["Si", 0.5, 0.6667, 0.1181], ["Si", 0.5, 0.1667, 0.1181], ["Si", 0.6667, 0.5, 0.1181], ["Si", 0.8333, 0.8333, 0.1181], ["Si", 0.6667, 1.0, 0.1181], ["Si", 0.8333, 0.3333, 0.1181], ["Si", 0.0, 0.6667, 0.1181], ["Si", 0.0, 0.1667, 0.1181], ["C", 0.1667, 0.6667, 0.1329], ["C", 0.3333, 0.0, 0.1329], ["C", 0.1667, 0.1667, 0.1329], ["C", 0.3333, 0.5, 0.1329], ["C", 0.5, 0.8333, 0.1329], ["C", 0.5, 0.3333, 0.1329], ["C", 0.6667, 0.6667, 0.1329], ["C", 0.8333, 0.0, 0.1329], ["C", 0.6667, 0.1667, 0.1329], ["C", 0.8333, 0.5, 0.1329], ["C", 0.0, 0.8333, 0.1329], ["C", 0.0, 0.3333, 0.1329], ["Si", 0.1667, 0.6667, 0.1772], ["Si", 0.3333, 0.0, 0.1772], ["Si", 0.1667, 0.1667, 0.1772], ["Si", 0.3333, 0.5, 0.1772], ["Si", 0.5, 0.8333, 0.1772], ["Si", 0.5, 0.3333, 0.1772], ["Si", 0.6667, 0.6667, 0.1772], ["Si", 0.8333, 0.0, 0.1772], ["Si", 0.6667, 0.1667, 0.1772], ["Si", 0.8333, 0.5, 0.1772], ["Si", 0.0, 0.8333, 0.1772], ["Si", 0.0, 0.3333, 0.1772], ["C", 1.0, 0.5, 0.1919], ["C", 0.1667, 0.8333, 0.1919], ["C", 0.0, 0.0, 0.1919], ["C", 0.1667, 0.3333, 0.1919], ["C", 0.3333, 0.6667, 0.1919], ["C", 0.3333, 0.1667, 0.1919], ["C", 0.5, 0.5, 0.1919], ["C", 0.6667, 0.8333, 0.1919], ["C", 0.5, 1.0, 0.1919], ["C", 0.6667, 0.3333, 0.1919], ["C", 0.8333, 0.6667, 0.1919], ["C", 0.8333, 0.1667, 0.1919], ["Si", 1.0, 0.5, 0.2363], ["Si", 0.1667, 0.8333, 0.2363], ["Si", 0.0, 0.0, 0.2363], ["Si", 0.1667, 0.3333, 0.2363], ["Si", 0.3333, 0.6667, 0.2363], ["Si", 0.3333, 0.1667, 0.2363], ["Si", 0.5, 0.5, 0.2363], ["Si", 0.6667, 0.8333, 0.2363], ["Si", 0.5, 1.0, 0.2363], ["Si", 0.6667, 0.3333, 0.2363], ["Si", 0.8333, 0.6667, 0.2363], ["Si", 0.8333, 0.1667, 0.2363], ["C", 0.1667, 0.6667, 0.2511], ["C", 0.3333, 0.0, 0.2511], ["C", 0.1667, 0.1667, 0.2511], ["C", 0.3333, 0.5, 0.2511], ["C", 0.5, 0.8333, 0.2511], ["C", 0.5, 0.3333, 0.2511], ["C", 0.6667, 0.6667, 0.2511], ["C", 0.8333, 0.0, 0.2511], ["C", 0.6667, 0.1667, 0.2511], ["C", 0.8333, 0.5, 0.2511], ["C", 0.0, 0.8333, 0.2511], ["C", 0.0, 0.3333, 0.2511], ["H", 0.1667, 0.6667, 0.2762], ["H", 0.3333, 0.0, 0.2762], ["H", 0.1667, 0.1667, 0.2762], ["H", 0.3333, 0.5, 0.2762], ["H", 0.5, 0.8333, 0.2762], ["H", 0.5, 0.3333, 0.2762], ["H", 0.6667, 0.6667, 0.2762], ["H", 0.8333, 0.0, 0.2762], ["H", 0.6667, 0.1667, 0.2762], ["H", 0.8333, 0.5, 0.2762], ["H", 0.0, 0.8333, 0.2762], ["H", 0.0, 0.3333, 0.2762], ["O", 0.5031, 0.4743, 0.6844], ["Ti", 0.0023, 0.8468, 0.7099], ["O", 0.7848, 0.2961, 0.8961], ["O", 0.151, 0.8358, 0.962], ["O", 0.8547, 0.8335, 0.9106], ["O", 0.4887, 0.2584, 0.855], ["O", 0.5672, 0.5272, 0.7948], ["Ti", 0.0265, 0.8215, 0.9311], ["O", 0.5446, 0.6656, 0.9042], ["Ti", 0.6669, 0.9515, 0.8226], ["O", 0.0095, 0.7163, 0.7354], ["O", 0.9881, 0.4864, 0.6804], ["O", 0.8457, 0.1636, 0.6804], ["O", 0.8146, 0.1502, 0.962], ["Ga", 0.8367, 0.0028, 0.9403], ["Ti", 0.1854, 0.1882, 0.7085], ["O", 0.8541, 0.6684, 0.6821], ["Ti", 0.8117, 0.1458, 0.8799], ["O", 0.8562, 0.8737, 0.7283], ["O", 0.6563, 0.3103, 0.7934], ["Ti", 0.2191, 0.3041, 0.8296], ["O", 0.3438, 0.2826, 0.9052], ["O", 0.6489, 0.4819, 0.911], ["Ga", 0.8353, 0.5001, 0.7031], ["Ti", 0.5724, 0.3838, 0.818], ["O", 0.4526, 0.6138, 0.7454], ["Ti", 0.66, 0.3625, 0.8805], ["Ti", 0.6368, 0.1469, 0.9355], ["O", 0.1415, 0.981, 0.904], ["O", 0.2212, 0.6944, 0.7998], ["O", 0.5888, 0.7672, 0.8406], ["Ga", 0.3261, 0.8845, 0.8174], ["O", 0.6935, 0.1071, 0.8474], ["O", 0.6833, 0.8258, 0.9599], ["O", 0.6921, 0.0259, 0.9113], ["O", 0.1574, 0.558, 0.7393], ["O", 0.1474, 0.0286, 0.733], ["Ti", 0.451, 0.6462, 0.8659], ["O", 0.3008, 0.9638, 0.8537], ["O", 0.3669, 0.271, 0.8001], ["O", 0.5104, 0.0087, 0.9615], ["O", 0.1642, 0.3375, 0.9623], ["O", 0.9677, 0.135, 0.9067], ["Ti", 0.8063, 0.4047, 0.7662], ["O", 0.3668, 0.4597, 0.8503], ["O", 0.3245, 0.3068, 0.7389], ["O", 0.2439, 0.4455, 0.7938], ["O", 0.3414, 0.181, 0.9631], ["O", 0.3401, 0.668, 0.6812], ["O", 0.7237, 0.4793, 0.8474], ["Ti", 0.1504, 0.7023, 0.7588], ["Ti", 0.4634, 0.316, 0.9349], ["O", 0.9873, 0.9895, 0.9613], ["O", 0.1046, 0.1389, 0.7904], ["Ga", 0.5293, 0.3457, 0.7107], ["O", 0.3458, 0.8346, 0.7378], ["O", 0.17, 0.1369, 0.8566], ["Ti", 0.7973, 0.9858, 0.7094], ["O", 0.3182, 0.1837, 0.6812], ["Ti", 0.4052, 0.4696, 0.7715], ["Ti", 0.314, 0.1078, 0.878], ["O", 0.5077, 0.1776, 0.9102], ["O", 0.0061, 0.0152, 0.6811], ["O", 0.0104, 0.4916, 0.9621], ["O", 0.493, 0.0051, 0.6813], ["O", 0.1439, 0.4855, 0.9011], ["O", 0.9685, 0.5563, 0.7831], ["O", 0.667, 0.0173, 0.7318], ["Ti", 0.0794, 0.4806, 0.8086], ["O", 0.8431, 0.6799, 0.9594], ["O", 0.3136, 0.6446, 0.9612], ["O", 0.8625, 0.3603, 0.7287], ["O", 0.5073, 0.932, 0.8055], ["O", 0.0302, 0.5376, 0.8446], ["O", 0.2513, 0.9586, 0.786], ["Ti", 0.1599, 0.487, 0.9434], ["O", 0.0461, 0.6977, 0.9047], ["O", 0.6708, 0.345, 0.6809], ["O", 0.7014, 0.4648, 0.7367], ["Ga", 0.3459, 0.6661, 0.7223], ["O", 0.1489, 0.3257, 0.6825], ["O", 0.994, 0.1804, 0.7312], ["Ti", 0.9525, 0.158, 0.7756], ["Ti", 0.4967, 0.0146, 0.7235], ["O", 0.3233, 0.7161, 0.8656], ["O", 0.679, 0.8562, 0.6804], ["Ti", 0.1335, 0.6244, 0.8791], ["O", 0.6546, 0.3059, 0.9613], ["O", 0.7965, 0.0041, 0.7893], ["O", 0.0626, 0.3183, 0.836], ["O", 0.5221, 0.5028, 0.9604], ["O", 0.9276, 0.3115, 0.7855], ["O", 0.476, 0.1691, 0.7337], ["Ga", 0.9854, 0.3273, 0.7042], ["Ti", 0.6757, 0.6618, 0.9292], ["O", 0.1459, 0.8527, 0.6815], ["Ti", 0.2549, 0.1167, 0.7721], ["Ti", 0.9935, 0.0151, 0.8818], ["O", 0.8587, 0.0042, 0.8553]]}, "definitions": "The barrier for holes is the channel's valence edge less the insulator's, and that for electrons is the insulator's conduction edge less the channel's. By our own rule, the glass's valence edge passes over one filled level for every 20 anions, which in oxides usually puts it 0.2 to 0.7 eV under the highest, and with nitrogen can put it further. Its conduction edge passes over up to as many empty levels that are spread over fewer than ten atoms.", "run_times": ["r²SCAN and HSE06 on the channel's crystal (8 atoms): 8 s on 16 vCPUs (Intel Xeon).", "melt, quench and vibrations of the glass with PET-MAD, 6 runs (116 atoms): 2,723 to 2,980 s each on 4 vCPUs (AMD EPYC).", "r²SCAN relaxation of the glass in the DFT code, 6 runs (116 atoms): 163 to 1,344 s each on 16 vCPUs (AMD EPYC).", "levels of the glass in the DFT code, once with HSE06 and twice with dielectric-dependent PBE0, 6 runs (116 atoms): 419 to 991 s each on 16 vCPUs (AMD EPYC, Intel Xeon).", "melt and quench of the insulator on the channel with PET-MAD, 10 runs (267 atoms): 665 to 1,457 s each on 16 vCPUs (AMD EPYC, Intel Xeon).", "r²SCAN relaxation of the stack in the DFT code, 10 runs (363 atoms): 190 to 359 s each on 16 vCPUs (AMD EPYC, Intel Xeon)."]}